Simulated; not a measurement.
{"step": "Hf(NH2)(Cp)* → HfCp(NH)* + H*", "abbreviations": {"Cp": "cyclopentadienyl, C5H5"}, "face": "HfN(100)", "about": "Part of a network of reactions for the thermal atomic layer deposition of HfN on itself. The slab was cut from the crystal at rev-vdW-DF2's lattice (a = 4.529 Å), and is 6.9 Å thick, with its lowest 50% of atoms held and Hf and N outermost. In rev-vdW-DF2 it had the lowest surface energy of 6 endings with the film's own formula, of 6 low-index faces that aren't polar, each in its smallest cell. In rev-vdW-DF2's tests of this slab with Cl, CO and an adatom, a finer k-mesh than the energies' moved an energy of adsorption by up to 0.02 eV (1.1%), a wider cell (where the site was the same) by 0.01 eV (0.6%), and more held layers by 0.07 eV (3.0%), where the percentages are of those energies' mean size. Its low work function can bring the program's warning of density in the vacuum, but 7.5 Å more vacuum moved the energies of NH₃, NH₂ and Br by at most 0.001 eV (0.1% of their binding). Vibrations are taken on a rigid slab, so by the reduced mass the stretch of a bond to one of its N, other than H's, can be a quarter or more too low.", "method": "Plane-wave PAW DFT in our DFT code. rev-vdW-DF2 made the structures and vibrations, from starts that learned potentials proposed, and r²SCAN+rVV10, optB88-vdW and RPBE are single points on those structures. optB88-vdW is close kin to rev-vdW-DF2, so their agreement shows little, and RPBE has no dispersion, so it binds large fragments too weakly. A star marks what is adsorbed. Each fragment is alone in its cell on a clean face, where a film that grows is crowded and rough. Energies are electronic, with no zero-point energy unless they say so. The slab is Hf40N40, with its lowest 40 atoms held, in a cell of 1.03 nm² by 25 Å, with a dipole correction. Its k-mesh is 2×2 shifted for structures and 3×3 for energies, which are extrapolated from a Gaussian smearing of 0.2 eV. Each energy had a search for lower electronic states. rev-vdW-DF2's also tested for a magnet, and the other methods have spin only where it found one. Wavenumbers are with the slab held still, so by the reduced mass the stretch of a bond to one of its atoms is too low, by up to about half where that atom is much the lighter. Reactants and products are each at their lowest found, and apart, from runs that aren't among those timed here. Atoms count as bonded within 1.22 times the sum of their covalent radii plus 0.1 Å, and hollows of different stacking aren't told apart.", "search": "The learned potential PET-MAD began 18 scans and 40 guesses with the bonds half made, and refined the lowest, which it also tried at 24 other places. Another learned potential climbed from 32 copies of the lowest tops. DFT tried 1 of the lowest paths, and a lower one may exist. Moves between sites and conformers are taken to be faster than the step. One calculator jumped between all these structures, which is the likely cause of any warning on its trajectory's energy.", "known_errors": ["Against 15 barriers of small molecules on Ru, Rh, Ir and NiAl, derived from measurements (three are those of functionals that match molecular beams, one of them RPBE), the mean absolute error was 0.41 eV (46% of the mean size) in rev-vdW-DF2, 0.50 (55%) in r²SCAN+rVV10, 0.35 (39%) in optB88-vdW and 0.16 (18%) in RPBE. On average rev-vdW-DF2 put the 7 from the gas 0.56 eV (77%) too low, the 5 splittings on the surface 0.29 eV (31%) too low and the 3 recombinations 0.28 eV (22%) too high. In rev-vdW-DF2, 29 differences between them of over 0.2 eV (0.87 on average) were 58% off, and 86% had the right sign. So rev-vdW-DF2 missed our pass mark (0.2 eV and 25%, with differences under 50% off and 85% right in sign). RPBE met it. Trends between faces are barely tested. No measured case had a halogen, a precursor or a large ligand, or was on Mo or a silicide.", "In all 26 whole reactions that were checked against tabulated enthalpies (of metal halides, carbonyls and RuO₄), all four methods put the way from the gaseous precursor to the film too far uphill, by a mean 1.6 to 1.9 eV a molecule (47% to 57% of the mean size). Their spread doesn't show this error, and how it's shared among the steps is unknown.", "A random 162 steps were searched again on PET-MAD alone, about three times as hard and from another seed. In rev-vdW-DF2 its top was over 0.1 eV lower (about 14% of a typical barrier) in 24, and that much higher in 11. Only 10 of the lower ones were converged saddles that lead to the products, and those were at most 0.5 eV lower.", "As a test of the program alone, VASP made r²SCAN+rVV10 single points on the same structures for 1099 steps of smaller fragments without spin. Its barriers differed from our DFT code's by a mean 0.004 eV (0.6% of their mean size), and by at most 0.03."], "outcome": "The top is a saddle that was converged on DFT's forces, with a negative curvature along its mode. DFT relaxations from its two sides gave the structures before and after it. Those could stop at 0.05 eV/Å, so either may be a shelf and no true minimum.", "top_above_the_reactants_eV": {"rev-vdW-DF2": 0.72, "r²SCAN+rVV10": 0.76, "optB88-vdW": 0.75, "RPBE": 0.76, "range": "0.04 eV, 5% of their mean size (0.04 eV without RPBE)"}, "reaction_energy_eV": {"rev-vdW-DF2": -0.2, "r²SCAN+rVV10": -0.42, "optB88-vdW": -0.35, "RPBE": -0.35, "range": "0.22 eV, 67% of their mean size (0.22 eV without RPBE)", "signs": "agree"}, "rates": {"about": "By transition-state theory, at kT/h over the highest in free energy of the top and the two sides, with no tunnelling, diffusion or count of equivalent paths. Where two fragments meet, a constant is per site, and is to be multiplied by both coverages. The adsorbate's atoms vibrate harmonically on a rigid slab, with imaginary modes and those under 50 cm⁻¹ raised to that, which understates the entropy of what is loosely bound.", "°C": [200, 300, 400], "forward": {"rev-vdW-DF2_zero_point_change_to_the_top_eV": -0.15, "rev-vdW-DF2_prefactor_over_the_top_at_300_°C_per_s": "6.1e+12", "log10_rate_constant_per_s": {"rev-vdW-DF2": [6.6, 7.7, 8.5], "r²SCAN+rVV10": [6.2, 7.4, 8.2], "optB88-vdW": [6.4, 7.5, 8.3], "RPBE": [6.3, 7.4, 8.3], "range": [0.4, 0.3, 0.3], "range_without_RPBE": [0.4, 0.3, 0.3]}}, "backward": {"rev-vdW-DF2_zero_point_change_to_the_top_eV": 0.02, "rev-vdW-DF2_prefactor_over_the_top_at_300_°C_per_s": "3.6e+12", "log10_rate_constant_per_s": {"rev-vdW-DF2": [2.5, 4.3, 5.5], "r²SCAN+rVV10": [-0.2, 2.0, 3.6], "optB88-vdW": [0.7, 2.7, 4.2], "RPBE": [0.6, 2.7, 4.2], "range": [2.7, 2.3, 1.9], "range_without_RPBE": [2.7, 2.3, 1.9]}}}, "in_rev-vdW-DF2": {"apart": {"Hf(NH2)(Cp)*": "Hf to 4 Hf and 1 N; C to 1 Hf; N to 1 Hf", "HfCp(NH)*": "Hf to 4 Hf and 1 N; C to 1 Hf; N to 1 Hf", "H*": "H to 1 Hf"}, "along_the_path": {"before": {"eV_against_the_top_on_the_structures_mesh": -0.72, "parting_N12–H14_Å": 1.03, "bonded": "Hf to 4 Hf and 1 N; C to 1 Hf; N to 1 Hf"}, "top": {"eV_against_the_top_on_the_structures_mesh": 0.0, "parting_N12–H14_Å": 1.4, "bonded": "Hf to 4 Hf and 1 N; C to 1 Hf; N to 1 Hf"}, "after": {"eV_against_the_top_on_the_structures_mesh": -1.71, "parting_N12–H14_Å": 2.92, "bonded": "Hf to 4 Hf and 1 N; N to 1 Hf; H to 1 Hf"}}, "at_the_top": {"bonds_to_the_slab_Å": {"Hf1–N(s)": [2.15], "Hf1–Hf(s)": [3.16, 3.16, 3.19, 3.2], "C4–Hf(s)": [2.86], "N12–Hf(s)": [2.25]}, "own_bonds_Å": {"Hf1–C2": 2.51, "Hf1–C4": 2.5, "C2–C4": 1.43, "Hf1–C6": 2.53, "C4–C6": 1.43, "Hf1–C8": 2.54, "C6–C8": 1.42, "Hf1–C10": 2.54, "C2–C10": 1.42, "C8–C10": 1.42, "Hf1–N12": 2.02, "Hf1–H14": 1.96}, "bader_charge_e": -0.3, "bader_charges_e": {"Hf1": 1.45, "C2": -0.15, "C4": -0.28, "C6": -0.16, "C8": -0.15, "C10": -0.15, "N12": -1.31}, "work_function_eV": {"clean": 2.87, "with_it": 2.95}, "d_band_centre_of_the_bonded_atoms_when_clean_eV": 1.44, "largest_move_of_a_slab_atom_Å": 0.16, "wavenumbers_cm-1": "1322i 49 71 77 90 94 136 197 244 262 292 358 538 594 597 615 688 742 759 786 818 825 856 875 885 980 990 1037 1050 1102 1232 1333 1349 1406 1411 1542 2980 3123 3132 3141 3148 3429", "structure_Å": "Hf1 0.00 0.00 2.12; C2 -1.77 -1.17 3.46; H3 -2.82 -0.91 3.30; C4 -1.04 -2.18 2.77; H5 -1.49 -2.97 2.15; C6 0.28 -2.21 3.31; H7 1.08 -2.90 3.01; C8 0.36 -1.22 4.32; H9 1.25 -0.98 4.90; C10 -0.90 -0.58 4.42; H11 -1.16 0.23 5.09; N12 0.65 1.91 2.21; H13 0.79 2.67 2.88; H14 -0.73 1.82 2.02; Hf(s) 1.07 2.09 0.01; Hf(s) 2.11 -1.02 -0.06; Hf(s) -2.06 1.06 -0.03; Hf(s) -1.02 -2.06 -0.09; N(s) 0.03 0.04 -0.03"}}, "run_times": ["a search for a fragment's poses with the learned potential PET-MAD (94 atoms): 791 s on 16 vCPUs (Intel Xeon).", "a search for a step's saddles with the learned potential PET-MAD (94 atoms): 1,607 s on 16 vCPUs (Intel Xeon).", "rev-vdW-DF2 search for a saddle and its ends in our DFT code, with the learned potential PET-MAD choosing the steps (94 atoms): 674 s on 16 vCPUs (AMD EPYC).", "rev-vdW-DF2 relaxation of a slab in our DFT code (80 atoms): 41 s on 16 vCPUs (AMD EPYC).", "rev-vdW-DF2 single point on a slab in our DFT code, with a search for lower electronic states, 3 runs (80 to 94 atoms): 50 to 1,409 s each on 16 vCPUs (AMD EPYC, Intel Xeon).", "r²SCAN+rVV10 single point on a slab in our DFT code, with a search for lower electronic states, 2 runs (80 to 94 atoms): 185 to 221 s each on 16 vCPUs (AMD EPYC).", "optB88-vdW single point on a slab in our DFT code, with a search for lower electronic states, 2 runs (80 to 94 atoms): 68 to 95 s each on 16 vCPUs (AMD EPYC).", "RPBE single point on a slab in our DFT code, with a search for lower electronic states, 2 runs (80 to 94 atoms): 60 to 362 s each on 16 vCPUs (AMD EPYC, Intel Xeon).", "searches for saddles and their ends with a learned potential, and not DFT (94 atoms): 17 s on one shared H100.", "rev-vdW-DF2 force constants of an adsorbate by finite differences in our DFT code, 3 runs (94 atoms): 556 to 2,553 s each on 16 vCPUs (AMD EPYC, Intel Xeon)."]}